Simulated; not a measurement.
{"formula": "Ho7Au2Te2", "space_group": "C2/m", "property": "electric field gradients and quadrupole couplings", "method": {"name": "r²SCAN", "program": "our DFT code", "known_error": "These runs use our DFT code's usual PAW data, as the ground state did."}, "notes": ["The gradients are for atoms at rest. Vzz is the tensor's principal value of largest size. A coupling is the size of eQVzz/h, for the isotope's tabulated quadrupole moment Q (Stone, IAEA, INDC(NDS)-0833, 2021). A site's number counts its element's sites in the structure's order.", "Spin–orbit coupling is left out, which can move the gradients at and beside Au and Te. In our tests it moved some heavy elements' by next to nothing, and Bi's in Bi₂Se₃ by over half.", "The gradients are those of the magnetic state, whose order, uneven filling of the orbitals or slight distortion can give a site a gradient or an asymmetry that the structure's symmetry forbids. Where it makes a site's atoms differ, the largest is given. An NQR line leaves out the hyperfine field of that order, which would split it.", "In our tests on five metals of lanthanides with 4f in the core, each relaxed in both codes, our DFT code's and VASP's gradients at atoms other than the lanthanide and Pt differed by up to a quarter, and small ones and their asymmetries by more.", "Any hyperfine field from the 4f moments of Ho is left out.", "The remaining notes are on the crystal's structure and ground state.", "Ho is calculated as trivalent, with its 4f electrons held in the core, so their moment and levels are left out. Its PAW file is pslibrary's, regenerated with an added f projector that was set by agreement with VASP.", "The ground state's values with spin–orbit coupling are our DFT code's without it, plus the changes that VASP finds in r²SCAN, since our DFT code can't add it with our PAW files that hold 4f electrons in the core.", "r²SCAN can give a metal moments that are too large, or that the real one lacks, and can choose the wrong order."], "caution": "Some of these results are doubtful; see the notes after them.", "values": {"sites": {"Ho1": {"Vzz_1e21_V_per_m2": null}, "Ho2": {"Vzz_1e21_V_per_m2": null}, "Ho3": {"Vzz_1e21_V_per_m2": null}, "Ho4": {"Vzz_1e21_V_per_m2": null}, "Ho5": {"Vzz_1e21_V_per_m2": null}, "Ho6": {"Vzz_1e21_V_per_m2": null}, "Ho7": {"Vzz_1e21_V_per_m2": null}, "Ho8": {"Vzz_1e21_V_per_m2": null}, "Au1": {"Vzz_1e21_V_per_m2": 23.0, "asymmetry": 0.48, "Vzz_axis": "along b", "isotope": "197Au", "quadrupole_coupling_size_MHz": 304, "highest_NQR_line_MHz": 158}, "Au2": {"Vzz_1e21_V_per_m2": 17.7, "asymmetry": 0.5, "Vzz_axis": "along b", "isotope": "197Au", "quadrupole_coupling_size_MHz": 234, "highest_NQR_line_MHz": 122}, "Te1": {"Vzz_1e21_V_per_m2": 5.0, "asymmetry": 0.85}, "Te2": {"Vzz_1e21_V_per_m2": 4.45, "asymmetry": 0.47}}}, "structure": {"cell": {"a": 18.055, "b": 4.002, "c": 17.096, "beta": 104.32}, "sites": [["Ho", "2a", 0, 0, 0], ["Ho", "2d", 0, 0.5, 0.5], ["Ho", "4i", 0.0004, 0, 0.3328], ["Ho", "4i", 0.1745, 0, 0.5288], ["Ho", "4i", 0.1899, 0, 0.3203], ["Ho", "4i", 0.2211, 0, 0.8068], ["Ho", "4i", 0.3378, 0, 0.0175], ["Ho", "4i", 0.4266, 0, 0.8293], ["Au", "4i", 0.1693, 0, 0.1126], ["Au", "4i", 0.3838, 0, 0.602], ["Te", "4i", 0.0665, 0, 0.8511], ["Te", "4i", 0.3653, 0, 0.3386]], "relaxed_in": "r²SCAN", "starting_structure": "a measured one from the Crystallography Open Database"}, "ground_state": {"method": "r²SCAN", "program": "our DFT code", "energy_above_hull_meV_per_atom": null, "magnetic_order_without_4f_moments": "ferromagnetic", "kind_of_order_is_decided_in_this_method": false}, "notes_on_the_results": {"notes": ["In 10²¹ V/m², Vzz comes out as +14.3 (asymmetry 0.40) at Ho1, +21.0 (asymmetry 0.55) at Ho2, +7.71 (asymmetry 0.92) at Ho3, +9.5 (asymmetry 0.98) at Ho4, +11.4 (asymmetry 0.11) at Ho5, −6.79 (asymmetry 0.90) at Ho6, +8.67 (asymmetry 0.61) at Ho7 and +8.12 (asymmetry 0.75) at Ho8. That isn't given as a value, since the 4f electrons are frozen as a round shell, which leaves out their own gradient.", "By Löwdin's projections in our DFT code, Au1's d orbitals hold 9.46 electrons, and dxy + dx²−y² − (dxz + dyz)/2 − dz² is +0.01, with z along the axis of Vzz; Au2's d orbitals hold 9.46 electrons, and dxy + dx²−y² − (dxz + dyz)/2 − dz² is +0.02, with z along the axis of Vzz. These counts move charge from anions to cations, so they compare only between sites with like neighbours, and to about 0.03 electron. A positive imbalance makes Vzz more positive, but uneven p orbitals, which aren't counted, often outweigh it.", "The gradient at Au1 and Au2 is less sure than the known error says. Those of linear gold(I) were 11 to 38% too small, and those of square-planar gold(III) up to 1.9 mm/s off, most of all where the measured one is near zero.", "At Te1 and Te2, a coarser mesh of k-points may change the gradient by up to a quarter, or by 0.04 × 10²¹ V/m² where it is small.", "Where the asymmetry is near 1, Vzz's sign and axis say little.", "The remaining notes are on the crystal's structure and ground state.", "The magnetic order is undecided, since the lowest states are too close to rank with confidence.", "We don't give the energy above the hull, which is in doubt."]}, "run_times": {"this_property": ["Our DFT code, r²SCAN single point with electric field gradients (22 atoms, 324 k-points, spin-polarised): 17 min on 16 vCPUs (Intel Xeon).", "Our DFT code, r²SCAN single point with electric field gradients on a coarser k-mesh as a check (22 atoms, 144 k-points, spin-polarised): 8.8 min on 16 vCPUs (Intel Xeon).", "Our DFT code, r²SCAN single point (22 atoms, 192 k-points, spin-polarised): 3.1 min on 16 vCPUs (AMD EPYC).", "Together these used 7.6 vCPU-hours."]}}